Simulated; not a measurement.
{"material": "amorphous SiO₂/largely crystalline HfO₂ with an oxide layer of 50% Ge and 50% Ho", "family": "dipole layers between amorphous silica and largely crystalline hafnia", "design": {"dopant": "Ho", "codopant": "Ge", "share": 50}, "added_cations_1e14_per_cm2": {"Ge": 3.63, "Ho": 3.63}, "method": "Learned potentials made this structure. NEP89 quenched the two films, and PET-MAD relaxed them, and then, with every mass set to 25 u, melted the middle of the stack at 5000 K, held it at 3200 K for 4.5 ps, cooled it to 1400 K in 9 ps and then to 100 K, and relaxed it. r²SCAN in our DFT code at 500 eV (PAW, Γ point, dipole correction) then relaxed it for up to 12 steps, towards 0.12 eV/Å. Atoms tagged 0 stayed where the potentials put them, and those tagged 2 moved as one body. The undoped stacks' and crystalline oxides' values were calculated beforehand in our DFT code, with the same PAW files. A threshold shift is the vacuum step of a blank, which is the same stack with a layer of HfO₂, less this stack's. The learned potential is poor for open 4f shells, so it melted Y in place of Ho, and only the DFT relaxation tells the two apart. There Ho is trivalent, with its 4f electrons held in the core, so their levels are left out of the gap.", "check_against_measurements": "This method missed its check: for six elements, differences between mean shifts were 0.32 V off, where 0.25 was allowed and predicting no change gives 0.44. That supports a large change's direction, and not its size. The other quantities are unchecked. No measured shift was compared for Ge. No measured shift was compared for Ho.", "limits": "There is no silicon channel, gate metal or fixed charge, and the layer was put at the interface by hand. The potentials have no explicit long-range electrostatics. PET-MAD's energies favour large dipoles more than r²SCAN's do, so it probably exaggerates differences between layers. The slab's free faces can set its gap. The melt's height is fixed by an assumed volume for each oxide, which the added thickness mostly repeats.", "note": "This is one small glass. Its step scatters from glass to glass by 0.6 to 1.2 V, depending on the layer, so only the mean of many is a prediction. A state's shares are as our DFT code divides it among the atoms, and another division would give other shares.", "caution": "Some of these results are doubtful; see the notes after them.", "zero_of_the_shifts": "The blank only adds HfO₂ to HfO₂, which should shift nothing, yet its vacuum step lies 0.26 ± 0.05 V from that of the stack with no layer, for an unknown cause. So the zero of these shifts is unsure by about that much, and those from the blank were mostly more negative than the measured ones. This layer's mean shift is negative from the blank and positive from the stack with no layer, so the calculation doesn't show which way it moves a threshold.", "threshold_shift_of_all_cells_V": {"mean": -0.225, "standard_error": 0.069, "cells": 126, "mean_from_the_stack_with_no_layer": 0.033}, "r2SCAN": {"vacuum_step_hafnia_less_silica_eV": -1.706, "slab_gap_eV": 4.199, "highest_filled_state_shares": {"Si": 0.02, "O": 0.95, "Hf": 0.0, "Ho": 0.02, "Ge": 0.01}, "lowest_empty_state_shares": {"Si": 0.0, "O": 0.4, "Hf": 0.6, "Ho": 0.0, "Ge": 0.0}, "threshold_shift_V": 0.226, "largest_force_left_eV_per_angstrom": 0.112, "dopants": {"Ge": {"effective_coordination_number": 4.2, "oxygen_bond_angstrom": 1.773, "share_of_its_oxygens_on_Si": 0.29, "share_of_its_oxygens_on_Hf": 0.59}, "Ho": {"effective_coordination_number": 5.1, "oxygen_bond_angstrom": 2.228, "share_of_its_oxygens_on_Si": 0.31, "share_of_its_oxygens_on_Hf": 0.62}}, "Si_O_Si_bridges": 42, "oxygens_on_one_Si": 12, "O_O_bonds": 0}, "structure_from_the_learned_potentials": {"cell_angstrom": [10.5, 10.5, 29.0], "elements": "Si O Si O O O O O O Si O O Si O O O Si O O O Si O O O Si O O O O O Si O Si Si Si Si Si Si O O O O O Si Si O O O Si O O Si O Si Si O O Si O Si O O O O Si O O O O O Si O O Hf O O O O O O O O Hf Hf O Hf O O Hf O O O O O O O O O Hf Hf Hf Hf Hf Hf Hf O Hf O O O O O Hf Hf Hf Hf O O O Hf O O O Hf O O O Hf O O O O O Hf Hf O O O O Hf O Hf O O Ho Ge O O O O O O Ge O O O O Ho Ho O Ge Ho O O O Ge", "tags": "0010100110000100011111110000010100001110001101101101011001100100011011102112212211121121212121122212121112211112112122112222112222121221121212211111111111111111111111", "positions_angstrom": [[4.132, 8.754, 5.878], [2.688, 8.373, 5.176], [9.582, 10.328, 12.312], [7.721, 10.191, 6.239], [8.104, 6.55, 12.499], [3.812, 10.216, 6.486], [1.936, 1.716, 5.996], [4.017, 2.97, 10.038], [4.516, 6.7, 11.991], [5.612, 3.394, 6.59], [0.353, 2.418, 8.086], [10.269, 0.332, 6.592], [8.254, 7.881, 8.414], [9.471, 2.94, 10.245], [8.756, 3.938, 7.848], [3.432, 5.638, 8.296], [9.342, 2.672, 8.68], [1.517, 2.389, 10.463], [1.189, 6.228, 13.092], [5.619, 0.942, 9.688], [3.93, 8.04, 11.237], [6.622, 3.137, 10.595], [5.525, 1.394, 12.252], [1.669, 6.346, 10.211], [0.407, 1.832, 6.548], [3.043, 1.366, 8.266], [9.001, 9.326, 8.396], [4.945, 4.82, 6.167], [0.233, 7.231, 5.498], [8.48, 9.122, 12.07], [9.237, 6.753, 5.936], [3.659, 7.855, 9.644], [8.638, 3.799, 6.222], [2.546, 6.866, 8.921], [3.883, 5.871, 6.741], [1.753, 7.31, 6.024], [1.296, 7.063, 11.68], [4.622, 10.383, 15.686], [3.307, 0.593, 10.812], [9.83, 2.774, 5.721], [2.514, 5.866, 5.846], [5.71, 3.415, 8.194], [7.349, 3.317, 13.14], [0.075, 2.108, 11.113], [7.04, 8.724, 6.02], [1.402, 5.2, 16.041], [10.433, 2.592, 12.652], [8.46, 1.379, 8.202], [5.526, 2.597, 9.544], [10.174, 0.531, 10.965], [4.424, 7.41, 6.766], [8.707, 7.608, 11.463], [5.634, 8.903, 5.216], [4.699, 5.512, 13.099], [6.151, 2.939, 12.133], [9.16, 6.843, 7.559], [8.917, 5.226, 5.508], [2.881, 1.826, 9.835], [8.066, 7.444, 9.961], [3.354, 1.25, 6.697], [6.888, 8.104, 7.542], [10.318, 7.586, 11.352], [7.098, 3.296, 5.925], [4.581, 2.198, 6.186], [8.854, 0.055, 7.352], [9.369, 4.272, 14.296], [5.176, 9.426, 14.438], [1.863, 7.658, 7.643], [5.814, 6.129, 14.189], [3.416, 5.012, 13.954], [4.897, 0.382, 11.076], [8.114, 7.74, 5.273], [9.143, 1.568, 23.77], [6.742, 8.454, 17.951], [8.609, 4.996, 20.151], [6.334, 1.566, 23.82], [9.144, 5.07, 23.767], [7.904, 8.552, 20.184], [1.404, 3.317, 22.008], [3.9, 8.566, 23.771], [5.234, 8.632, 19.437], [10.431, 1.277, 19.409], [1.467, 8.386, 18.563], [10.438, 10.315, 23.396], [2.879, 6.906, 18.182], [8.068, 5.769, 14.354], [3.894, 1.573, 23.766], [5.245, 5.186, 19.963], [7.772, 1.567, 22.297], [7.565, 10.303, 18.185], [3.936, 6.816, 21.811], [0.76, 1.752, 16.561], [9.15, 8.568, 23.77], [8.447, 0.886, 12.928], [9.259, 9.817, 15.574], [3.892, 5.07, 23.771], [6.333, 5.066, 23.821], [3.929, 3.324, 21.811], [9.106, 6.907, 19.63], [5.188, 6.817, 23.396], [5.024, 7.624, 15.466], [2.523, 5.068, 22.295], [9.303, 3.135, 19.702], [1.835, 5.14, 18.135], [4.225, 6.84, 19.729], [6.654, 3.317, 22.007], [10.441, 6.817, 23.392], [0.388, 6.469, 18.736], [7.024, 8.224, 15.908], [7.988, 1.584, 20.195], [0.793, 8.626, 16.637], [9.18, 3.316, 21.813], [4.284, 3.435, 19.646], [1.59, 1.773, 18.371], [7.771, 5.067, 22.296], [3.956, 10.338, 19.687], [9.183, 10.316, 21.812], [1.085, 5.068, 23.818], [7.275, 6.502, 18.649], [8.996, 10.282, 19.688], [1.084, 1.566, 23.824], [6.341, 8.568, 23.822], [6.658, 10.316, 22.004], [5.184, 3.317, 23.394], [8.882, 8.091, 17.827], [2.958, 3.349, 18.098], [6.659, 6.818, 22.01], [5.191, 10.315, 23.395], [1.408, 10.318, 22.008], [3.934, 10.314, 21.813], [2.774, 1.625, 20.188], [9.184, 6.818, 21.81], [5.277, 6.559, 17.244], [2.527, 8.568, 22.296], [2.52, 1.568, 22.297], [5.105, 1.45, 19.23], [2.713, 5.049, 20.074], [1.41, 6.819, 22.002], [5.12, 4.128, 12.424], [10.434, 3.316, 23.397], [2.786, 8.53, 20.207], [7.776, 8.567, 22.298], [1.091, 8.566, 23.819], [2.381, 10.322, 18.346], [1.04, 10.469, 15.267], [2.115, 5.992, 14.603], [3.069, 7.387, 15.09], [0.413, 3.69, 18.507], [7.564, 5.026, 16.231], [8.416, 3.046, 17.951], [4.988, 9.293, 11.425], [2.438, 8.219, 11.891], [8.903, 2.591, 13.605], [10.466, 8.842, 19.76], [5.711, 3.771, 17.98], [8.671, 1.93, 15.238], [3.151, 0.401, 15.498], [7.399, 10.329, 14.64], [9.813, 3.48, 16.343], [5.86, 0.953, 15.851], [9.56, 8.251, 16.234], [6.689, 1.781, 17.735], [9.453, 6.924, 15.139], [0.275, 10.055, 13.32], [4.822, 9.276, 16.933], [6.499, 5.287, 17.596]]}, "structure_after_r2SCAN": {"cell_angstrom": [10.5, 10.5, 29.0], "elements": "Si O Si O O O O O O Si O O Si O O O Si O O O Si O O O Si O O O O O Si O Si Si Si Si Si Si O O O O O Si Si O O O Si O O Si O Si Si O O Si O Si O O O O Si O O O O O Si O O Hf O O O O O O O O Hf Hf O Hf O O Hf O O O O O O O O O Hf Hf Hf Hf Hf Hf Hf O Hf O O O O O Hf Hf Hf Hf O O O Hf O O O Hf O O O Hf O O O O O Hf Hf O O O O Hf O Hf O O Ho Ge O O O O O O Ge O O O O Ho Ho O Ge Ho O O O Ge", "tags": "0010100110000100011111110000010100001110001101101101011001100100011011102112212211121121212121122212121112211112112122112222112222121221121212211111111111111111111111", "positions_angstrom": [[4.132, 8.754, 5.878], [2.688, 8.373, 5.176], [9.55, 10.356, 12.223], [7.721, 10.191, 6.239], [8.089, 6.573, 12.428], [3.812, 10.216, 6.486], [1.936, 1.716, 5.996], [4.024, 2.974, 10.035], [4.47, 6.726, 11.942], [5.612, 3.394, 6.59], [0.353, 2.418, 8.086], [10.269, 0.332, 6.592], [8.254, 7.881, 8.414], [9.476, 2.976, 10.239], [8.756, 3.938, 7.848], [3.432, 5.638, 8.296], [9.342, 2.672, 8.68], [1.526, 2.407, 10.453], [1.15, 6.288, 13.013], [5.621, 0.947, 9.68], [3.912, 8.074, 11.197], [6.624, 3.143, 10.582], [5.513, 1.418, 12.242], [1.656, 6.362, 10.194], [0.407, 1.832, 6.548], [3.043, 1.366, 8.266], [9.001, 9.326, 8.396], [4.945, 4.82, 6.167], [0.233, 7.231, 5.498], [8.434, 9.16, 12.015], [9.237, 6.753, 5.936], [3.659, 7.869, 9.61], [8.638, 3.799, 6.222], [2.546, 6.866, 8.921], [3.883, 5.871, 6.741], [1.753, 7.31, 6.024], [1.267, 7.131, 11.618], [4.579, 10.508, 15.536], [3.308, 0.61, 10.812], [9.83, 2.774, 5.721], [2.514, 5.866, 5.846], [5.71, 3.415, 8.194], [7.323, 3.359, 13.108], [0.081, 2.125, 11.084], [7.04, 8.724, 6.02], [1.36, 5.286, 15.907], [10.449, 2.577, 12.636], [8.46, 1.379, 8.202], [5.529, 2.598, 9.536], [10.144, 0.565, 10.881], [4.424, 7.41, 6.766], [8.687, 7.65, 11.417], [5.634, 8.903, 5.216], [4.67, 5.544, 13.044], [6.126, 2.967, 12.11], [9.16, 6.843, 7.559], [8.917, 5.226, 5.508], [2.884, 1.838, 9.827], [8.025, 7.447, 9.942], [3.354, 1.25, 6.697], [6.888, 8.104, 7.542], [10.295, 7.661, 11.274], [7.098, 3.296, 5.925], [4.581, 2.198, 6.186], [8.854, 0.055, 7.352], [9.355, 4.322, 14.192], [5.148, 9.539, 14.308], [1.863, 7.658, 7.643], [5.784, 6.19, 14.111], [3.383, 5.045, 13.89], [4.896, 0.394, 11.065], [8.114, 7.74, 5.273], [9.11, 1.695, 23.567], [6.718, 8.597, 17.805], [8.586, 5.118, 19.952], [6.301, 1.692, 23.617], [9.111, 5.197, 23.564], [7.866, 8.693, 19.982], [1.371, 3.444, 21.805], [3.866, 8.693, 23.568], [5.198, 8.76, 19.285], [10.397, 1.391, 19.217], [1.423, 8.499, 18.372], [10.405, 10.442, 23.193], [2.826, 7.018, 17.988], [8.04, 5.808, 14.264], [3.861, 1.7, 23.563], [5.196, 5.31, 19.754], [7.739, 1.694, 22.094], [7.54, 10.446, 17.984], [3.902, 6.943, 21.608], [0.714, 1.837, 16.38], [9.117, 8.695, 23.567], [8.432, 0.933, 12.848], [9.23, 9.909, 15.378], [3.858, 5.197, 23.568], [6.3, 5.193, 23.618], [3.896, 3.45, 21.608], [9.077, 7.032, 19.441], [5.155, 6.944, 23.194], [5.003, 7.74, 15.318], [2.49, 5.195, 22.092], [9.264, 3.249, 19.509], [1.786, 5.255, 17.964], [4.184, 6.967, 19.519], [6.621, 3.444, 21.804], [10.408, 6.944, 23.189], [0.338, 6.587, 18.539], [7.001, 8.348, 15.759], [7.947, 1.704, 19.998], [0.76, 8.741, 16.449], [9.147, 3.443, 21.61], [4.241, 3.544, 19.445], [1.558, 1.885, 18.177], [7.738, 5.194, 22.093], [3.919, 10.452, 19.479], [9.15, 10.442, 21.61], [1.052, 5.194, 23.615], [7.241, 6.64, 18.504], [8.97, 10.409, 19.49], [1.051, 1.693, 23.621], [6.308, 8.695, 23.619], [6.625, 10.443, 21.802], [5.151, 3.444, 23.191], [8.856, 8.234, 17.658], [2.917, 3.468, 17.905], [6.626, 6.945, 21.807], [5.158, 10.442, 23.192], [1.374, 10.444, 21.805], [3.901, 10.441, 21.611], [2.74, 1.753, 19.986], [9.151, 6.945, 21.607], [5.235, 6.717, 17.126], [2.494, 8.695, 22.094], [2.487, 1.694, 22.094], [5.069, 1.562, 19.022], [2.676, 5.171, 19.889], [1.377, 6.946, 21.8], [5.101, 4.162, 12.38], [10.401, 3.443, 23.194], [2.745, 8.651, 20.004], [7.743, 8.694, 22.095], [1.058, 8.692, 23.617], [2.339, 10.437, 18.152], [1.015, 10.561, 15.102], [2.098, 6.07, 14.491], [3.057, 7.468, 14.946], [0.38, 3.79, 18.331], [7.52, 5.142, 16.135], [8.381, 3.159, 17.775], [4.988, 9.304, 11.393], [2.415, 8.28, 11.829], [8.887, 2.633, 13.531], [10.436, 8.962, 19.577], [5.672, 3.88, 17.816], [8.595, 2.004, 15.168], [3.106, 0.513, 15.335], [7.35, 10.438, 14.537], [9.803, 3.539, 16.21], [5.808, 1.085, 15.7], [9.522, 8.353, 16.056], [6.662, 1.908, 17.545], [9.425, 6.979, 15.027], [0.271, 10.056, 13.188], [4.788, 9.414, 16.792], [6.442, 5.419, 17.482]]}, "notes_on_the_results": {"known_limit": "Where our DFT code holds a lanthanide's 4f shell in the core, it uses pslibrary's PAW files with an added f projector. That projector was set by agreement with VASP, so a repeat in VASP isn't wholly independent. "}, "run_times": ["melt and quench of 2 cells with the learned potential PET-MAD, 64 runs (166 atoms): 2,345 to 5,804 s each on 4 vCPUs (AMD EPYC, Intel Xeon).", "r²SCAN relaxation in our DFT code, 127 runs (166 atoms): 104 to 1,293 s each on 16 vCPUs (AMD EPYC, Intel Xeon).", "HSE06 single point in our DFT code, 4 runs (166 atoms): 643 to 992 s each on 16 vCPUs (AMD EPYC)."]}